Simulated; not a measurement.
{"title": "Dissociative adsorption, on bare cubic TaN(100), distorted: AlCl₃ monomer dissociates at its bond to Cl", "sort": "dissociative adsorption", "process": "Steps of this sort occur in chemical vapour and atomic layer deposition. These molecules and this surface are one of many combinations that were calculated for comparison, and need not be a working process.", "equation": "AlCl₃ → AlCl₂* + Cl*", "notation": "A star marks what is bound to the surface. AlCl₃ arrives as a monomer. Such compounds can form dimers or chains, and the energies leave out what it takes to part those.", "surface": "bare cubic TaN(100), distorted", "molecules": ["AlCl₃, aluminium trichloride"], "series": [{"series": "on several surfaces: AlCl₃ monomer dissociates at its bond to Cl", "what_changes": "the surface", "here": "bare cubic TaN(100), distorted"}, {"series": "on bare cubic TaN(100), distorted: MCl₃ dissociates at its bond to Cl", "what_changes": "the central atom M", "here": "Al (monomer)"}, {"series": "on bare cubic TaN(100), distorted: AlL₃ dissociates at its bond to L", "what_changes": "the ligand L", "here": "Cl (monomer)"}], "method": {"slab": "The slab was cut from the bulk crystal, with 3 atomic layers. The lowest is held at the bulk's places. The best arrangements from annealing with the learned potential PET-MAD-S were at most 0.01 eV lower in DFT. The cell has r²SCAN+rVV10's own lattice constants. Real cubic TaN has vacancies. This perfect, thin slab distorts, which lifts one top N in four and lowers the energy by about 0.17 eV for each top Ta. That pattern is this cell's, not a measured one, and an adsorbate can change it. For this record DFT relaxed all but the 32 held atoms of the slab's 96 (Ta₄₈N₄₈), in a periodic cell of 12.41 by 12.41 Å at 90° (1.54 nm²) that is 22.5 Å high.", "dft": "Plane-wave PAW DFT in our DFT code, with a cutoff of 510 eV (around which the plane waves fade out), a 3×3 mesh of k-points centred on Γ, Gaussian smearing of 0.2 eV and a dipole correction. Each gas is one molecule in a box, at the same cutoff. Structures were converged on r²SCAN+rVV10's own forces, to 0.03 eV/Å unless a doubt says otherwise, by our optimiser, in which a learned potential only chooses the next point. Each energy is then a single point with a search for lower electronic states, magnetic ones included. The values in rev-vdW-DF2 and RPBE are such single points on r²SCAN+rVV10's structures, and not those methods' own minima or saddles. RPBE has no dispersion term, so can put a state that dispersion binds, as it does a large adsorbed molecule, far too high.", "search": "Paths were searched with the potential PET-MAD (PET-MAD-S 1.6, learned from r²SCAN without spin), with D3(BJ) added. From 16 choices of reacting atoms it relaxed 212 poses with the bonds half made, tried to climb from 29 of them to saddles, and drove the bonds from 20 other starts, and found 22 paths, repeats included. The choices were of these sorts: with the molecule's Al brought to an N atom bonded to five Ta, and its Cl to a Ta atom bonded to five N; over one Ta atom; with the molecule's Al brought to a Ta atom bonded to five N, and its Cl to a Ta atom bonded to five N. A second learned potential made 141 further searches for saddles and relaxed 200 poses of the adsorbed gas. The path that is given began as the second potential's proposal. 9 of the lowest paths were then tried in DFT. The record gives one that runs downhill from the gas if there is one, and otherwise the lowest, preferring those without side reactions. Each saddle has a negative curvature in DFT, and was followed down on both sides. A lower path, or another reaction altogether, may exist. Any barrier between the gas and the path's start wasn't searched for in DFT.", "zero_point_terms": "They are harmonic, from the vibrations of 15 atoms at and around the reacting bonds, with all the others held. Each is for r²SCAN+rVV10's own states, and needn't suit a method whose value is between others.", "warnings": "The optimiser's points go through the program's interface for dynamics, which can warn of a trajectory's energy whenever the search jumps to an unrelated structure. A real change of electronic state at a given structure shows against its single point, and is then listed as a doubt."}, "known_errors": ["This sort of step missed our check against measurements. Against 10 barriers from the gas to the dissociation of H₂, CH₄ and NH₃ on elemental metals, derived from experiments, r²SCAN+rVV10 was off by 0.34 eV on average (55% of their mean size), and too low in 9. Of 24 differences over 0.3 eV between those cases, r²SCAN+rVV10 had the right sign in 24, and was off by 0.26 eV (35%) on average. Most of the references are for a rigid face, where ours relaxes. That of H₂ on Ru is on the way in from the gas, where ours is a later saddle. No precursor was checked.", "In 97 random steps of this kind, searched with one potential, a second search with twice the tries found a path more than 0.1 eV lower, or one with no barrier, in 16, where barriers averaged 0.9 eV. Three slower ones hadn't ended, and neither search can find a mechanism that wasn't among its routes.", "On our structures, mostly of non-metals, VASP's single points repeated 133 of r²SCAN+rVV10's barriers to 0.008 eV on average (1% of their mean size), and 159 reaction energies to 0.012 eV (1%). A finer k-mesh moved such values by under 0.01 eV on average (under 1%), and by 0.17 eV at most.", "This face's energies depend on the slab's thickness. Molecules and reactions weren't tested so. ", "Energies are electronic ones, extrapolated to no smearing, with no zero-point, thermal or entropy terms and no spin–orbit coupling. They hold for this slab and coverage, and the slab's size wasn't varied for this case."], "doubts": ["Some of these results are doubtful; see the notes after them."], "reacting_bonds": {"site_and_mechanism": "with the molecule's Al brought to a Ta atom bonded to five N, and its Cl to a Ta atom bonded to five N", "bonds_to_break": ["Al97–Cl98"], "pairs_that_the_search_drew_together": ["Al97–Ta74", "Cl98–Ta79"]}, "outcome": "One saddle was found on the path.", "values": [{"quantity": "barrier", "definition": "The energy of the saddle less that of the adsorbed complex. The path itself starts 0.23 eV above the latter, and no barrier between those two was calculated.", "eV": {"r²SCAN+rVV10": 0.45, "rev-vdW-DF2": 0.45, "RPBE": 0.98}, "agreement": "The slab's 2 methods with dispersion span 0.00 eV, or 0% of r²SCAN+rVV10's value.", "zero_point_term_to_add_eV": {"r²SCAN+rVV10": 0.02}}, {"quantity": "saddle's energy from the gas", "definition": "The energy of the saddle less that of the reactants apart. It's negative where the saddle lies below the gas's level.", "eV": {"r²SCAN+rVV10": -3.0, "rev-vdW-DF2": -2.58, "RPBE": -0.98}, "agreement": "The slab's 2 methods with dispersion agree on the sign, and span 0.42 eV, or 14% of r²SCAN+rVV10's value. RPBE, without dispersion, has the same sign as r²SCAN+rVV10.", "zero_point_term_to_add_eV": {"r²SCAN+rVV10": 0.07}}, {"quantity": "reverse barrier", "definition": "The energy of the saddle less that of the path's end.", "eV": {"r²SCAN+rVV10": 0.32, "rev-vdW-DF2": 0.3, "RPBE": 0.45}, "agreement": "The slab's 2 methods with dispersion span 0.02 eV, or 6% of r²SCAN+rVV10's value.", "zero_point_term_to_add_eV": {"r²SCAN+rVV10": 0.01}}, {"quantity": "adsorption energy", "definition": "The energy of the adsorbed complex less that of the reactants apart. It's negative where the gas binds, before it reacts. Only places near the reacting sites were searched.", "eV": {"r²SCAN+rVV10": -3.45, "rev-vdW-DF2": -3.03, "RPBE": -1.96}, "agreement": "The slab's 2 methods with dispersion agree on the sign, and span 0.42 eV, or 12% of r²SCAN+rVV10's value. RPBE, without dispersion, has the same sign as r²SCAN+rVV10.", "zero_point_term_to_add_eV": {"r²SCAN+rVV10": 0.05}}, {"quantity": "reaction energy", "definition": "The energy of the path's end less that of the reactants apart. It's negative where the step releases energy. The product is the minimum in which this path ends, and may not be the lowest.", "eV": {"r²SCAN+rVV10": -3.32, "rev-vdW-DF2": -2.87, "RPBE": -1.44}, "agreement": "The slab's 2 methods with dispersion agree on the sign, and span 0.45 eV, or 14% of r²SCAN+rVV10's value. RPBE, without dispersion, has the same sign as r²SCAN+rVV10.", "zero_point_term_to_add_eV": {"r²SCAN+rVV10": 0.06}}, {"quantity": "reaction energy to the lowest product found", "definition": "The same equation's energy, to the lowest product of a separate search over sites and conformers, which a learned potential proposed and DFT relaxed. No path to that product was calculated. This case's series take this value. Its route or site, before it relaxed: over one Ta atom. In it Ta74 is bonded to N89, N90, N58, N86, N85 and Cl98; Al97 is bonded to N86, Cl98 and Cl100; Cl99 is bonded to Ta78.", "eV": {"r²SCAN+rVV10": -3.41, "rev-vdW-DF2": -2.95, "RPBE": -1.48}, "agreement": "The slab's 2 methods with dispersion agree on the sign, and span 0.46 eV, or 13% of r²SCAN+rVV10's value. RPBE, without dispersion, has the same sign as r²SCAN+rVV10."}], "rate_constants": {"about": "log₁₀ of rates in s⁻¹ over one saddle at one site, by harmonic transition-state theory. Each takes its method's energies, and r²SCAN+rVV10's quantum vibrations of the atoms that the zero-point terms cover, with those under 50 cm⁻¹ raised to that. The spread is that of the methods with dispersion. It isn't the whole error, since tunnelling, other paths, anharmonic motion and the other atoms' entropy are left out. None is given where a barrier is too low for the theory, or from a molecule that the method binds by under 3kT. They haven't been checked against measurements, and aren't rates of growth or etching.", "tables": [{"of": "From the adsorbed complex over the saddle. The molecule can desorb instead, so this doesn't rank gases by how readily they react.", "rates": [{"celsius": 100, "log10_per_second": {"r²SCAN+rVV10": 5.4, "rev-vdW-DF2": 5.4, "RPBE": -1.7}, "spread_in_decades": 0.0}, {"celsius": 200, "log10_per_second": {"r²SCAN+rVV10": 6.7, "rev-vdW-DF2": 6.7, "RPBE": 1.1}, "spread_in_decades": 0.0}, {"celsius": 300, "log10_per_second": {"r²SCAN+rVV10": 7.5, "rev-vdW-DF2": 7.6, "RPBE": 2.9}, "spread_in_decades": 0.1}, {"celsius": 400, "log10_per_second": {"r²SCAN+rVV10": 8.1, "rev-vdW-DF2": 8.1, "RPBE": 4.2}, "spread_in_decades": 0.0}]}, {"of": "Backwards from the path's end over the saddle.", "rates": [{"celsius": 100, "log10_per_second": {"r²SCAN+rVV10": 7.5, "rev-vdW-DF2": 7.9, "RPBE": 5.8}, "spread_in_decades": 0.4}, {"celsius": 200, "log10_per_second": {"r²SCAN+rVV10": 8.5, "rev-vdW-DF2": 8.8, "RPBE": 7.1}, "spread_in_decades": 0.3}, {"celsius": 300, "log10_per_second": {"r²SCAN+rVV10": 9.1, "rev-vdW-DF2": 9.3, "RPBE": 8.0}, "spread_in_decades": 0.2}, {"celsius": 400, "log10_per_second": {"r²SCAN+rVV10": 9.5, "rev-vdW-DF2": 9.7, "RPBE": 8.6}, "spread_in_decades": 0.2}]}]}, "notes": ["In rev-vdW-DF2 the atoms' moments differ much from r²SCAN+rVV10's in the surface before the step, the saddle, the path's end and the adsorbed complex.", "In RPBE the atoms' moments differ much from r²SCAN+rVV10's in the surface before the step and the adsorbed complex."], "states": {"about": "All of these are r²SCAN+rVV10's, unless a key names another method. An atom's number is its place in the cell, and a bonded neighbour is any atom within about 1.3 times the sum of the covalent radii, which at a saddle can be a mere contact. Energies count from the surface before the step, with any arriving gas far away. An imaginary wavenumber is from DFT's curvature along a direction that the optimiser's model gave, so its size is a lower limit. Atoms' moments are Hirshfeld's. Where a molecule has no bound empty level, its LUMO is a state of its box. A d band's centre is taken from 10 eV below the Fermi level to 5 eV above. The dipole is the whole cell's, and is positive where its positive end is on top.", "in_order": [{"state": "the surface before the step", "is": "a minimum", "bonded_neighbours_Å": {"Ta74": "N58 2.12, N90 2.15, N89 2.19, N86 2.20, N85 2.38", "Ta79": "N63 2.13, N90 2.15, N91 2.21, N94 2.26, N95 2.31"}, "bader_charges_e": {"Ta74": 1.82, "Ta79": 1.81}, "moments_muB": {"cell": 0.12, "Ta74": -0.01, "Ta79": 0.01}, "work_function_eV": 3.34, "d_band_centres_from_the_fermi_level_eV": {"Ta74": -0.02, "Ta79": -0.02}, "dipole_e_Å": 0.33}, {"state": "the arriving gas", "is": "a molecule of AlCl₃", "lengths_Å": {"Al97–Cl98": 2.07}, "bonded_neighbours_Å": {"Al97": "Cl99 2.07, Cl100 2.07, Cl98 2.07", "Cl98": "Al97 2.07"}, "bader_charges_e": {"Al97": 2.44, "Cl98": -0.81}, "homo_lumo_gap_eV": {"r²SCAN+rVV10": 6.51}}, {"state": "the adsorbed complex", "is": "a minimum off the path, the lowest that was found with the gas whole, which may lie at another site", "energy_eV": -3.45, "lengths_Å": {"Al97–Cl98": 2.21, "Al97–N95": 1.83, "Cl98–Ta68": 2.65}, "bonded_neighbours_Å": {"Ta68": "N52 2.22, N96 2.23, N83 2.27, N84 2.28, N95 2.38, Cl98 2.65", "N95": "Al97 1.83, Ta80 2.18, Ta79 2.19, Ta68 2.38, Ta67 2.39", "Al97": "N95 1.83, Cl100 2.10, Cl99 2.20, Cl98 2.21", "Cl98": "Al97 2.21, Ta68 2.65"}, "bader_charges_e": {"Ta68": 1.76, "N95": -1.93, "Al97": 2.47, "Cl98": -0.8, "sum over the atoms from the gas": 0.04}, "moments_muB": {"cell": -0.77, "Ta68": -0.01, "N95": 0.0, "Al97": 0.0, "Cl98": 0.0}, "work_function_eV": 3.82, "dipole_e_Å": -0.01, "other_bonds_since_the_reactants": "Ta67–Cl99, Ta68–Cl98 and N95–Al97 formed, and Ta36–N95 and Ta42–N85 parted"}, {"state": "the path's start", "is": "a minimum", "energy_eV": -3.22, "lengths_Å": {"Al97–Cl98": 2.46, "Al97–Ta74": 2.75, "Cl98–Ta79": 2.52}, "other_bonds_since_the_reactants": "Ta75–Cl100, Ta78–Cl99 and N90–Al97 formed"}, {"state": "the saddle", "is": "a saddle", "energy_eV": -3.0, "lengths_Å": {"Al97–Cl98": 3.91, "Al97–Ta74": 2.58, "Cl98–Ta79": 2.52}, "imaginary_wavenumber_per_cm": 72, "bonded_neighbours_Å": {"Ta74": "N85 2.11, N86 2.20, N58 2.23, N89 2.27, N90 2.40", "Ta79": "N95 2.15, N91 2.22, N94 2.23, N63 2.28, N90 2.40, Cl98 2.52", "Al97": "N90 1.99, Cl100 2.24, Cl99 2.24", "Cl98": "Ta79 2.52, Ta80 2.97"}, "bader_charges_e": {"Ta74": 1.4, "Ta79": 1.89, "Al97": 1.81, "Cl98": -0.69, "sum over the atoms from the gas": -0.48}, "moments_muB": {"cell": -0.4, "Ta74": -0.02, "Ta79": 0.0, "Al97": -0.01, "Cl98": 0.0}, "work_function_eV": 3.81, "dipole_e_Å": -0.03, "other_bonds_since_the_reactants": "Ta75–Cl100, Ta78–Cl99, Ta80–Cl98 and N90–Al97 formed"}, {"state": "the path's end", "is": "a minimum", "energy_eV": -3.32, "lengths_Å": {"Al97–Cl98": 5.44, "Al97–Ta74": 2.58, "Cl98–Ta79": 3.85}, "bonded_neighbours_Å": {"Ta74": "N85 2.12, N86 2.20, N58 2.24, N89 2.27, N90 2.38", "Ta79": "N63 2.10, N95 2.14, N94 2.20, N91 2.21, N90 2.36", "Al97": "N90 2.00, Cl100 2.23, Cl99 2.23", "Cl98": "Ta80 2.39"}, "bader_charges_e": {"Ta74": 1.41, "Ta79": 1.84, "Al97": 1.77, "Cl98": -0.67, "sum over the atoms from the gas": -0.52}, "moments_muB": {"cell": -1.24, "Ta74": -0.01, "Ta79": -0.06, "Al97": -0.01, "Cl98": 0.0}, "work_function_eV": 3.89, "dipole_e_Å": -0.04, "other_bonds_since_the_reactants": "Ta75–Cl100, Ta78–Cl99, Ta80–Cl98 and N90–Al97 formed"}]}, "structures": {"about": "Positions in Å of the reacting groups and the atoms that hold them, with the vacuum along +z. The slab is periodic in its plane, so two bonded atoms may be printed a cell apart. The minima and saddles are r²SCAN+rVV10's.", "the path's start": "N58 10.86 7.60 8.09; N63 13.97 10.68 8.10; Ta74 10.74 7.73 10.34; Ta75 10.70 10.90 10.28; Ta78 14.09 7.60 10.28; Ta79 14.07 10.97 10.30; Ta80 14.05 13.89 10.23; N85 9.34 6.18 10.66; N86 9.21 9.29 10.54; N89 12.39 6.16 10.34; N90 12.45 9.34 10.39; N91 12.39 12.45 10.33; N94 15.50 9.28 10.48; N95 15.62 12.44 10.65; Al97 12.16 9.05 12.29; Cl98 13.86 10.76 12.79; Cl99 13.89 7.54 12.83; Cl100 10.71 10.80 12.83", "the saddle": "N58 10.86 7.61 8.05; N63 13.97 10.68 8.10; Ta74 10.71 7.67 10.28; Ta75 10.75 10.87 10.26; Ta78 14.10 7.66 10.29; Ta79 14.09 11.07 10.34; Ta80 14.09 13.82 10.30; N85 9.29 6.15 10.64; N86 9.22 9.27 10.54; N89 12.40 6.17 10.35; N90 12.44 9.33 10.43; N91 12.36 12.45 10.26; N94 15.50 9.35 10.51; N95 15.75 12.43 10.47; Al97 11.90 8.79 12.28; Cl98 14.06 12.03 12.67; Cl99 13.89 8.01 12.93; Cl100 10.98 10.74 12.88", "the path's end": "N58 10.84 7.60 8.05; N63 13.95 10.68 8.15; Ta74 10.71 7.69 10.28; Ta75 10.76 10.88 10.26; Ta78 14.11 7.66 10.28; Ta79 14.09 11.00 10.23; Ta80 14.06 13.89 10.41; N85 9.30 6.15 10.65; N86 9.22 9.29 10.55; N89 12.40 6.17 10.35; N90 12.44 9.32 10.42; N91 12.40 12.42 10.30; N94 15.50 9.34 10.54; N95 15.66 12.40 10.64; Al97 11.92 8.78 12.28; Cl98 13.82 13.86 12.79; Cl99 13.90 7.99 12.93; Cl100 11.25 10.82 12.89"}, "notes_on_the_results": {"doubts": ["The program warned of the electronic state or energy of the lowest product (changed order, unconfirmed state).", "The program warned of the electronic state or energy of the path's start (changed order, unconfirmed state).", "The program warned of the electronic state or energy of the saddle (changed order, unconfirmed state).", "The program warned of the electronic state or energy of the path's end (changed order, unconfirmed state).", "The program warned of the electronic state or energy of the adsorbed complex (changed order, unconfirmed state)."]}, "run_times": ["search for the step's paths with the learned potential PET-MAD and D3(BJ) (100 atoms): 3,739 s on 16 vCPUs (AMD EPYC).", "first guesses at the step's saddles with the learned potential PET-MAD and D3(BJ) (100 atoms): 236 s on 16 vCPUs (AMD EPYC).", "searches for saddles and their ends with a learned potential, and not DFT, 3 runs (100 atoms): 12 to 232 s each on one shared H100.", "turning groups about their bonds, with no energies: 2 s on 4 vCPUs (Intel Xeon).", "relaxations with a learned potential, and not DFT, 2 runs (100 atoms): 21 to 34 s each on one shared H100.", "checks of the proposed structures with the learned potential PET-MAD and D3(BJ), 2 runs (100 atoms): 21 to 193 s each on 8 vCPUs (AMD EPYC, Intel Xeon).", "r²SCAN+rVV10 relaxation in our DFT code, with the learned potential PET-MAD choosing the steps (96 atoms): 618 s on 16 vCPUs (AMD EPYC).", "a run of our DFT code that needed more memory (96 atoms): 10,564 s on 16 vCPUs (AMD EPYC).", "r²SCAN+rVV10 single point in our DFT code, with a search for lower electronic states, 12 runs (96 to 100 atoms): 1,807 to 5,336 s each on 32 vCPUs (AMD EPYC, AMD EPYC 9755, Intel Xeon, Intel Xeon 6975P-C).", "r²SCAN+rVV10 relaxation of a molecule in our DFT code, with the learned potential PET-MAD choosing the steps (4 atoms): 19 s on 8 vCPUs (AMD EPYC).", "r²SCAN+rVV10 single point of a molecule in our DFT code, with a search for lower electronic states (4 atoms): 19 s on 8 vCPUs (AMD EPYC).", "r²SCAN+rVV10 search for saddles and their ends in our DFT code, with the learned potential PET-MAD choosing the steps (100 atoms): 55,162 s on 32 vCPUs (AMD EPYC).", "r²SCAN+rVV10 relaxation in our DFT code, with the learned potential PET-MAD choosing the steps, 8 runs (100 atoms): 2,283 to 9,163 s each on 32 vCPUs (AMD EPYC, Intel Xeon).", "search for the lowest product with the learned potential PET-MAD and D3(BJ) (100 atoms): 156 s on 16 vCPUs (Intel Xeon).", "rev-vdW-DF2 single point in our DFT code, with a search for lower electronic states, 2 runs (96 to 100 atoms): 356 to 849 s each on 32 vCPUs (AMD EPYC, AMD EPYC 9755).", "RPBE single point in our DFT code, with a search for lower electronic states, 2 runs (96 to 100 atoms): 631 to 2,276 s each on 32 vCPUs (AMD EPYC, AMD EPYC 9755).", "rev-vdW-DF2 single point of a molecule in our DFT code, with a search for lower electronic states (4 atoms): 13 s on 8 vCPUs (AMD EPYC).", "RPBE single point of a molecule in our DFT code, with a search for lower electronic states (4 atoms): 10 s on 8 vCPUs (AMD EPYC).", "rev-vdW-DF2 single points on 3 structures in our DFT code, with a search for lower electronic states (100 atoms): 1,810 s on 32 vCPUs (Intel Xeon).", "RPBE single points on 3 structures in our DFT code, with a search for lower electronic states (100 atoms): 3,116 s on 32 vCPUs (Intel Xeon 6975P-C).", "r²SCAN+rVV10 force constants by finite differences in our DFT code, 3 runs (100 atoms): 7,913 to 13,540 s each on 32 vCPUs (AMD EPYC, Intel Xeon).", "r²SCAN+rVV10 force constants by finite differences in our DFT code (4 atoms): 55 s on 8 vCPUs (AMD EPYC).", "r²SCAN+rVV10 force constants by finite differences in our DFT code (96 atoms): 4,023 s on 16 vCPUs (AMD EPYC)."]}